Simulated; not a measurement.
{"formula": "Bi2MnRhO8", "space_group": "Cmmm", "property": "Bader charges", "method": {"name": "r²SCAN, with Bader's analysis of the density", "program": "our DFT code", "known_error": "In our tests on over 100 crystals, our DFT code's and VASP's mean charges of an element differed by 0.01 e in the median, and by about 0.3 e at most, in perchlorates, where our DFT code's match a calculation with all the electrons."}, "notes": ["Sites are numbered by element in the order of the structure's list, and are given only where an element's atoms differ by 0.05 e or more.", "A Bader charge is not an oxidation state: in a salt it's usually smaller, and in an alloy it also counts how the atoms share the space.", "Our own script averages the atoms' charges, and gives any maximum of the density on a bond between two like atoms of a non-metal or metalloid to those atoms.", "Electrons between the atoms, as in an electride, count as an atom's unless the density has a maximum there.", "The values leave out spin–orbit coupling.", "The remaining notes are on the crystal's structure and ground state.", "Without a U, r²SCAN can turn an insulating oxide or halide with moments into a metal.", "r²SCAN can give a metal moments that are too large, or that the real one lacks, and can choose the wrong order."], "values": {"mean_charges_e": {"Bi": 2.46, "Mn": 1.98, "Rh": 1.51, "O": -1.05}, "charges_of_unlike_sites_e": {"O1": -1.09, "O2": -1.04, "O3": -1.03}, "mean_basin_volumes_Å3": {"Bi": 13.5, "Mn": 7.3, "Rh": 12.3, "O": 12.4}}, "structure": {"cell": {"a": 6.71, "b": 6.684, "c": 6.482}, "sites": [["Bi", "4k", 0, 0, 0.248], ["Mn", "2b", 0.5, 0, 0], ["Rh", "2c", 0.5, 0, 0.5], ["O", "4g", 0.2128, 0, 0], ["O", "4h", 0.2046, 0, 0.5], ["O", "8n", 0, 0.323, 0.2383]], "relaxed_in": "r²SCAN", "starting_structure": "a calculated one from the Alexandria database"}, "ground_state": {"method": "r²SCAN", "program": "our DFT code", "energy_above_hull_meV_per_atom": 169, "magnetic_order": "antiferromagnetic"}, "run_times": {"this_property": ["Our DFT code, r²SCAN single point with Bader charges (24 atoms, 320 k-points, spin-polarised): 37 s on 16 vCPUs (AMD EPYC)."]}}